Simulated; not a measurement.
{"formula": "CaRh3Cu2", "space_group": "P6/mmm", "property": "magnetic ground state among collinear orders", "method": {"name": "r²SCAN", "program": "dft", "known_error": "On metals with no moment on V to Ni or in an f shell in our tests, it told rightly whether a magnet has a net moment or is an antiferromagnet in 4 of 7, gave moments to 7 of 18 that have no magnetic order, and made weak magnets' moments several times too large. Its competing phases and elements may have used any of our builds. Put on one zero, their energies agreed within 0.13 meV per atom in nine of ten, but about one magnetic run in fifty ended in another state."}, "notes": ["The moments are spins alone, and a site's is that within a sphere whose radius is about 0.4 of its atom's shortest bond.", "r²SCAN can give a metal moments that are too large, or that the real one lacks, and can choose the wrong order."], "caution": "Some of these results are doubtful; see the notes after them.", "values": {"magnetic_order": "antiferromagnetic", "kind_of_order_is_decided_in_this_method": true, "net_moment_μB_per_formula_unit": 0.0, "site_moments_μB": {"Rh": [0.48, -0.48]}, "list_of_orders": [{"order": "the ground state's order (spins opposed in all of the Rh–Rh pairs at 4.11 Å and none at 4.51 Å)", "energy_meV_per_magnetic_atom": -12.8}, {"order": "parallel spins", "energy_meV_per_magnetic_atom": 0}, {"order": "spins opposed in all of the Rh–Rh pairs at 4.11 Å and all at 4.51 Å (0.2 μB on only 2/3 of the Rh)", "energy_meV_per_magnetic_atom": 10.0}, {"order": "no moments", "energy_meV_per_magnetic_atom": 12.3}]}, "structure": {"cell": {"a": 5.216, "c": 4.089}, "sites": [["Ca", "1a", 0, 0, 0], ["Rh", "3g", 0.5, 0, 0.5], ["Cu", "2c", "1/3", "2/3", 0]], "relaxed_in": "r²SCAN", "starting_structure": "a calculated one from the Alexandria database"}, "ground_state": {"method": "r²SCAN", "program": "dft", "energy_above_hull_meV_per_atom": 85}, "notes_on_the_results": {"notes": ["By their coarse meshes of k-points, the list's energies can be several meV off.", "Spins are parallel out to 2.61 Å, and opposed in all of the Rh–Rh pairs at 4.09 Å and in none at 4.52 Å. The spins form alternating (001) layers, 4.1 Å apart.", "This is the lowest state found from nine collinear starts. The list's distances and energies, per Rh, are from rougher runs with fewer k-points, on the structure relaxed from parallel spins. With the two compared states relaxed and with the full k-points, this state lies 14.8 meV per Rh below parallel spins.", "The ground state leaves out spin–orbit coupling, which is strong on Rh, and can change or remove the moments, and with them the order and any gap."]}}